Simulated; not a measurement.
{"formula": "Ba2CuIn4Ga3", "space_group": "P-4m2", "property": "plasma frequency and Fermi velocity", "method": {"name": "r²SCAN", "program": "The DFT code and BoltzTraP2 26.3.1", "known_error": "In our tests on 28 metals, its plasma frequencies missed the measured ones by 13% in the median and were mostly too high, most of all in the magnets Fe and FeSn, at 1.7 and 2.6 times the measured."}, "notes": ["BoltzTraP2 interpolated the bands from 3570 irreducible k-points. The sums over the Fermi surface are at 300 K, without spin–orbit coupling. The plasma frequency is Drude's, unscreened. All electrons are taken to have one mean free path λ, which isn't calculated. Correlations that make electrons heavier are left out."], "structure": {"cell": {"a": 4.732, "c": 11.426}, "sites": [["Ba", "2g", 0, 0.5, 0.243], ["Cu", "1a", 0, 0, 0], ["In", "1c", 0.5, 0.5, 0.5], ["In", "1d", 0, 0, 0.5], ["In", "2g", 0, 0.5, 0.8811], ["Ga", "1b", 0.5, 0.5, 0], ["Ga", "2g", 0, 0.5, 0.6395]], "relaxed_in": "r²SCAN", "starting_structure": "a calculated one from the Alexandria database"}, "values": {"plasma_frequency_eV": 3.82, "rms_fermi_velocity_1e5_m_per_s": 6.35, "resistivity_times_mean_free_path_1e-16_ohm_m2": 22.5, "lowest_plasma_frequency_eV": 2.84, "highest_plasma_frequency_eV": 4.23, "resistivity_times_mean_free_path_along_best_axis_1e-16_ohm_m2": 18.3, "resistivity_times_mean_free_path_along_worst_axis_1e-16_ohm_m2": 42.3}, "ground_state": {"method": "r²SCAN", "program": "dft", "energy_above_hull_meV_per_atom": 57, "magnetic_order": "none"}, "notes_on_the_results": {"notes": ["The plasma frequency is 4.23 eV in the ab plane and 2.84 along c, with a root mean square of 3.82. On their own k-mesh, these sums have 0.35 states per eV and atom at the Fermi level.", "The resistivity times λ is 18.3 × 10⁻¹⁶ Ω m² in the ab plane and 42.3 along c, with a harmonic mean of 22.5."]}, "run_times": {"this_property": ["r²SCAN single point with band energies (10 atoms, 196 k-points, bands at 40 k-points): 31 s on 4 vCPUs (AMD EPYC).", "r²SCAN single point with band energies, 11 runs (10 atoms, 196 k-points): from 13 s (bands at 92 k-points) to 89 s (bands at 1,350 k-points) on 16 vCPUs, summing to 8.4 min.", "BoltzTraP2, band interpolation and Boltzmann transport, 5 runs (10 atoms, 4 bands): from 4 s (40 irreducible k-points) to 12 s (1,350 irreducible k-points) on 4 vCPUs (AMD EPYC), summing to 31 s.", "BoltzTraP2, band interpolation and Boltzmann transport (10 atoms, 4 bands, 3,570 irreducible k-points): 59 s on 32 vCPUs (Intel Xeon).", "Together these used 2.8 vCPU-hours."]}}